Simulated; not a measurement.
{"title": "A matched pair for the selective deposition of Ru: Ru(dmpd)₂, with no inhibitor, on Cu(111) and on SiOCH", "precursor": "Ru(dmpd)₂ [bis(2,4-dimethylpentadienyl)ruthenium]", "co-reactant": "H₂ [hydrogen]", "series": ["Selective deposition: each precursor, with no inhibitor, on two surfaces. The first is bare Cu(111), and the second is methylated amorphous SiO₂ (a model of SiOCH), with 2.8 Si–CH₃ and 1.4 OH per nm²"], "method": "Plane-wave PAW DFT, on periodic slabs. Learned potentials quenched any glass and proposed the poses and paths, and r²SCAN+rVV10 refined the lowest, so it gives the structures, bond lengths and charges. The other functionals' energies are single points on those structures, with hybrids only where the slab has a gap. A lower pose or path may exist, and only a few sorts of first reaction were searched.", "known_errors": "Such calculations failed our test of whether they predict a measured selectivity. A kinetic rule, which we fixed beforehand, turned their energies into a call of growth on one surface, on the other, or with no selectivity. It was right for 22 of 50 published cases (44%), where always saying “no selectivity” is right for 25. Of the 25 selective cases it got 6 and had 3 backwards, and it called 9 of the other 25 selective. Where all the functionals agreed it was right for 19 of 38. On 24 further cases it got 11, as does that same guess. This tests the slabs, the energies and that rule together, and says nothing of any one energy's accuracy. The simpler comparisons of rates that are given here weren't tested themselves, and neither they nor the methods' agreement should be read as a forecast of whether or where a film grows. Each surface is one small, ideal patch, which is taken to stay as it is. A rate is that of the most reactive site that was found, however scarce, so a face with few such sites can seem as reactive as one with many. Steps, grain boundaries, dirt, later reactions, the precursor's decomposition in the gas and the growth of nuclei are left out, so a ratio of first steps' rates isn't a film's selectivity. This method's transition states missed our check against measurements: r²SCAN+rVV10 put 18 of 19, mostly of small molecules on silicon and metals, lower against the gas than experiments do, and was off by 0.38 eV on average (76% of their mean size, or 3.7 decades in a rate at 250 °C), and rev-vdW-DF2 by 0.30 eV (59%). A second check judged r²SCAN+rVV10's mean errors by pass marks that we fixed beforehand. Its measurements are mostly of small molecules, and its desorptions mostly of weakly bound ones, near 200 K. The 55 free-energy barriers to desorption from metals were 22% off, mostly too high, which passes, but is no better than guessing one value for all (rev-vdW-DF2 was 30% off, mostly too low, and misses). Without Au and Ag r²SCAN+rVV10's error is 32%, which would miss. The 31 on bare oxides and graphite were 18% off, which passes (rev-vdW-DF2 was 29% off, and misses). The 20 prefactors of desorption were 1.5 decades off, mostly too high, which only just passes, but is no better than guessing one value for all. The 16 free-energy barriers to a first reaction on metals were 26% off, mostly too low, which misses (rev-vdW-DF2 was 26% off, mostly too low, and misses). The 14 free-energy barriers to a layer's decomposition on metals were 51% off, mostly too high, which misses, and is no better than guessing one value for all (rev-vdW-DF2 was 50% off, and misses). The worst was four times too high, in a perfect layer that left its fragments no free site, and 3 more layers gave no value. The 10 chances that a precursor reacts at a collision were 4.2 decades off, too high in 8, which misses, and is no better than guessing one value for all (rev-vdW-DF2 was 4.0 decades off, too high in 8, and misses). About half of those references are our estimates from the dose that saturates a face, whereas the calculation is for its best site. The 12 chances that H₂ or CH₄ reacts at a collision with a metal were 1.6 decades off, too high in 12, which passes (rev-vdW-DF2 was 1.0 decades off, too high in 10, and passes). The 43 full layers' densities were 27% off, which misses. On metals the outcome was right for 42 of 43 molecules that react on heating, and 18 of 27 that leave whole, which misses. Another 5 of its slowest cases hadn't ended. No rate was checked for a precursor of Mo, Ru or Hf, on a native oxide, or for any precursor on a layer. The SiOCH slab may not be in its lowest form. ", "definitions": "Energies are electronic ones, in eV, with no zero-point term. A binding energy, a top and a reaction energy count from the surface and the molecule apart, and are negative where they lie lower. A reaction's top is its highest saddle, or what stands in for one, and its products may lie higher still. Its barrier is that top above the whole molecule's bound state, as it's given. No barrier was searched between that state and the gas or a path's start, so the desorption barrier is taken as the binding's size. A reaction's values are those of the site where its path was followed, and its product may lie lower at another. A table of the fastest reaction's rates takes each method's own fastest at each temperature. A star marks what is bound to the surface, and ·H a molecule or ligand that has taken up a hydrogen.", "rates": {"about": "Rates are by transition-state theory, from each named method's energies on r²SCAN+rVV10's structures, with a value for each temperature. The spread is the range of the methods' logarithms. rev-vdW-DF2 and optB88-vdW are close kin, so their agreement shows little. Gases are ideal, with their translation, rigid rotation, symmetry number and spin. Calculated vibrations are r²SCAN+rVV10's harmonic ones, of the whole molecule and of the surface's light atoms that it engages. A small imaginary one counts as real, and any under 50 cm⁻¹ is raised to that. Estimated vibrations come from a rule of ours, which turns a gas's rigid motions into soft vibrations and is fitted to calculated ones, so their prefactors are only typical ones. On 919 calculated states, most of them outside that fit, it misses the free energy's thermal part by 12% on average (about 13-fold in a rate at 280 °C), and by far more with bulky ligands, so it's shifted to match a like calculated state where there is one. Every site is taken to cover 0.2 nm², to match the calculated one, to ignore its neighbours and to trap each molecule that strikes it while it's empty. Desorption follows from that by detailed balance. “At once” marks a constant over kT/h, about 10¹³ s⁻¹, where this theory fails and no spread is given. A reaction's rate is how fast an unreacted site is converted for good, if that were its only reaction. A product can fall back until its by-product leaves, or until a further step uses it up, which is assumed to take a second. Only the time that a site spends unreacted is counted, so a rate can exceed that step's. An H atom that splits off an arriving molecule on a metal is assumed not to return. The rate includes the wait for a molecule, so it can't exceed the collisions, and methods that all reach that limit may still differ on the barrier. Tunnelling, other conformers and a weakly bound molecule's free gliding are left out, so the spread isn't the whole error. These are single steps on an ideal face, and not rates of growth.", "celsius": [150, 250, 350], "pressures_Pa": {"precursor": 10, "co-reactant": 100}}, "surfaces": {"Cu(111)": {"is": "bare Cu(111)", "work_function_eV": {"r²SCAN+rVV10": 4.94}}, "SiOCH": {"is": "methylated amorphous SiO₂ (a model of SiOCH), with 2.8 Si–CH₃ and 1.4 OH per nm²", "note": "This is one patch of 1.5 nm² of one glass, whose sites differ from each other and from other patches'. It has strained small rings, and hollows about 5 Å deep. Its methyls are all on top, where a real low-k film also has them inside, and often pores.", "slab's_band_edges_from_the_vacuum_eV": {"r²SCAN+rVV10": {"highest_filled": -7.73, "lowest_empty": -1.43}, "HSE06-D3(BJ)": {"highest_filled": -8.57, "lowest_empty": -1.24}}}}, "precursor_on_the_clean_surfaces": {"Cu(111)": {"cell": "1.48 nm², 108 atoms before the gas, 3×3 k-points and 510 eV", "whole_molecule": {"shortest_distances_Å": {"its H to the face's Cu": 2.11}, "bader_charge_of_the_bound_molecule_e": 0.05, "binding_energy_eV": {"r²SCAN+rVV10": -1.17, "rev-vdW-DF2": -0.84, "optB88-vdW": -1.01, "spread": "0.33 eV (28%)"}, "vibrations": "calculated", "desorption": {"log10_prefactor_per_second_at_250_C": 17.1, "log10_rate_constant_per_second": {"r²SCAN+rVV10": [4.0, 6.5, 8.2], "rev-vdW-DF2": [7.8, 9.6, 10.8], "optB88-vdW": [5.8, 8.0, 9.5], "spread": [3.8, 3.1, 2.6]}}}, "fastest_reaction_by_r²SCAN+rVV10_at_250_C": {"equation": "Ru(dmpd)₂ → C₁₄H₂₁Ru* + H*, by C–H scission", "doubts": ["Some of these results are doubtful; see the notes after them."], "sort": "scission of one of its C–H bonds", "lengths_at_its_top_Å": {"C–H, parting": 1.71}, "bader_charge_of_the_gas's_atoms_at_its_end_e": -0.59, "barrier_eV": {"r²SCAN+rVV10": 1.17, "rev-vdW-DF2": 1.27, "optB88-vdW": 1.38, "spread": "0.21 eV (18%)"}, "reaction_energy_eV": {"r²SCAN+rVV10": -0.69, "rev-vdW-DF2": -0.13, "optB88-vdW": -0.17, "spread": "0.56 eV (81%)"}, "vibrations": "calculated", "log10_prefactor_per_second_at_250_C": 12.6, "notes_on_the_results": {"doubts": ["By r²SCAN+rVV10 at 250 °C its H could return within a second, so its rate holds only if that H is carried off."]}}, "log10_rate_of_the_fastest_reaction_per_site_per_second": {"r²SCAN+rVV10": [0.2, 0.3, 0.2], "rev-vdW-DF2": [-4.4, -3.7, -3.2], "optB88-vdW": [-3.7, -3.1, -2.7], "spread": [4.6, 4.0, 3.4]}, "other_reactions": [{"equation": "Ru(dmpd)₂ → Ru(dmpd)* + dmpd*", "doubts": ["Some of these results are doubtful; see the notes after them."], "r²SCAN+rVV10": {"reaction_energy_eV": -1.3}, "notes_on_the_results": {"doubts": ["Its top is a constrained structure, and no saddle.", "On its path the molecule comes near its periodic image, so the values include that contact."]}}]}}, "co_reactant_on_the_clean_surface": {"Cu(111)": {"cell": "0.88 nm², 64 atoms before the gas, 4×4 k-points and 510 eV", "whole_molecule": {"shortest_distances_Å": {"its H to the face's Cu": 2.99}, "bader_charge_of_the_bound_molecule_e": -0.01, "binding_energy_eV": {"r²SCAN+rVV10": -0.04, "rev-vdW-DF2": -0.04, "optB88-vdW": -0.06, "spread": "0.02 eV"}, "vibrations": "calculated", "desorption": {"log10_prefactor_per_second_at_250_C": 11.4, "log10_rate_constant_per_second": {"r²SCAN+rVV10": [11.9, 11.8, 11.7], "rev-vdW-DF2": [12.0, 11.9, 11.8], "optB88-vdW": [11.8, 11.7, 11.6], "spread": [0.2, 0.2, 0.2]}}}, "fastest_reaction_by_r²SCAN+rVV10_at_250_C": {"equation": "H₂ → H* + H*", "doubts": ["Some of these results are doubtful; see the notes after them."], "sort": "scission of its H–H bond", "lengths_at_its_top_Å": {"H–H, parting": 0.91}, "bader_charge_of_the_gas's_atoms_at_its_end_e": -0.6, "barrier_eV": {"r²SCAN+rVV10": 0.37, "rev-vdW-DF2": 0.57, "optB88-vdW": 0.68, "spread": "0.31 eV (84%)"}, "top_eV": {"r²SCAN+rVV10": 0.33, "rev-vdW-DF2": 0.53, "optB88-vdW": 0.62, "spread": "0.29 eV (88%)"}, "reaction_energy_eV": {"r²SCAN+rVV10": -0.73, "rev-vdW-DF2": -0.38, "optB88-vdW": -0.28, "spread": "0.45 eV (62%)"}, "vibrations": "calculated", "log10_prefactor_per_second_at_250_C": 9.6, "notes_on_the_results": {"doubts": ["By r²SCAN+rVV10 at 250 °C its H could return within a second, so its rate holds only if that H is carried off.", "Its reaction energy is that of a lower form of the product, to which no way was calculated."]}}, "log10_rate_of_the_fastest_reaction_per_site_per_second": {"r²SCAN+rVV10": [0.7, 1.4, 1.8], "rev-vdW-DF2": [-1.7, -0.6, 0.2], "optB88-vdW": [-2.8, -1.5, -0.6], "spread": [3.5, 2.9, 2.4]}}}, "co_reactant_on_what_the_precursor_leaves_at_250_C": {"SiOCH": {"the_fragment": "It's the product of O–H* + Ru(dmpd)₂ → O–Ru(dmpd)* + Hdmpd. The fragment is taken as given. By r²SCAN+rVV10 at 250 °C and 10 Pa it forms at 10^-5.3 s⁻¹ for each site. That first reaction has doubts of its own. An atom that is called the face's may be the fragment's.", "cell": "1.45 nm², 127 atoms before the gas, 1×1 k-points and 540 eV", "whole_molecule": {"shortest_distances_Å": {"its H to the face's Ru": 1.77}, "its_most_stretched_bond": "H–H, by 13%", "bader_charge_of_the_bound_molecule_e": -0.02, "binding_energy_eV": {"r²SCAN+rVV10": -0.54, "rev-vdW-DF2": -0.43, "optB88-vdW": -0.51, "HSE06-D3(BJ)": -0.54, "ωB97M-V": -0.59, "spread": "0.16 eV (30%)"}, "vibrations": "calculated", "desorption": {"log10_prefactor_per_second_at_250_C": 15.3, "log10_rate_constant_per_second": {"r²SCAN+rVV10": [10.2, 11.2, 11.8], "rev-vdW-DF2": [11.4, 12.2, 12.7], "optB88-vdW": [10.6, 11.5, 12.1], "HSE06-D3(BJ)": [10.1, 11.1, 11.8], "ωB97M-V": [9.6, 10.7, 11.4], "spread": [1.8, 1.5, 1.3]}}}, "fastest_reaction_by_r²SCAN+rVV10_at_250_C": {"equation": "Ru(dmpd)* + H₂ → RuH* + Hdmpd", "doubts": ["Some of these results are doubtful; see the notes after them."], "sort": "transfer of its hydrogen to the fragment's dmpd", "lengths_at_its_top_Å": {"H–H, parting": 1.56, "H–C, forming": 1.72, "Ru–H, forming": 1.61}, "barrier_eV": {"r²SCAN+rVV10": 0.27, "rev-vdW-DF2": 0.28, "optB88-vdW": 0.32, "HSE06-D3(BJ)": 0.35, "ωB97M-V": 0.43, "spread": "0.16 eV (59%)"}, "top_eV": {"r²SCAN+rVV10": -0.27, "rev-vdW-DF2": -0.16, "optB88-vdW": -0.18, "HSE06-D3(BJ)": -0.19, "ωB97M-V": -0.16, "spread": "0.11 eV (41%)"}, "reaction_energy_with_the_by_product_in_the_gas_eV": {"r²SCAN+rVV10": 3.08, "rev-vdW-DF2": 3.36, "optB88-vdW": 3.27, "HSE06-D3(BJ)": 2.78, "ωB97M-V": 2.69, "spread": "0.67 eV (22%)"}, "the_same_with_the_product_settled_to_a_lower_form_which_the_rates_do_not_use_eV": {"r²SCAN+rVV10": 2.6, "rev-vdW-DF2": 2.95, "optB88-vdW": 2.89, "HSE06-D3(BJ)": 2.42, "ωB97M-V": 2.24, "spread": "0.71 eV (27%)"}, "desorption_barrier_of_the_by_product_eV": {"r²SCAN+rVV10": 3.53, "rev-vdW-DF2": 3.65, "optB88-vdW": 3.61, "HSE06-D3(BJ)": 3.19, "ωB97M-V": 3.07, "spread": "0.58 eV (16%)"}, "vibrations": "calculated", "log10_prefactor_per_second_at_250_C": 12.5, "notes_on_the_results": {"doubts": ["By r²SCAN+rVV10 at 250 °C its product mostly falls back, so its rate rests on the assumed further step, and would be higher if that is quicker.", "The total spin changes on its way, and that crossing wasn't calculated."]}}, "log10_rate_of_the_fastest_reaction_per_site_per_second": {"r²SCAN+rVV10": [-6.1, -6.8, -7.4], "rev-vdW-DF2": [-7.9, -8.3, -8.6], "optB88-vdW": [-7.3, -7.8, -8.2], "HSE06-D3(BJ)": [-6.5, -7.2, -7.7], "ωB97M-V": [-6.8, -7.5, -7.9], "spread": [1.8, 1.5, 1.2]}, "other_reactions": [{"equation": "Ru(dmpd)* + H₂ → RuH(dmpd)* + H*, with that H on an atom that held the fragment", "r²SCAN+rVV10": {"top_eV": 0.47, "reaction_energy_eV": 0.37}, "notes_on_the_results": {"doubts": ["At 250 °C its product mostly falls back."]}}]}}, "comparison": {"about": "These are calculated steps on ideal slabs, and no forecast of whether or where a film grows, even where the methods agree. A rule that we built on such steps called 22 of 50 published cases of selective deposition rightly (44%), where always saying “no selectivity” gets 25. What follows comes from the same states as the rates above. The precursor's uptake is how often an empty site gains it for at least a second. Where the bound molecule stays that long, every collision is assumed to count, less any that a calculated saddle before that state turns back. Otherwise it's the collisions times the chance of its likeliest reaction that leaves its central atom there. It has a range where a product can fall back or carry that atom off, or where the whole molecule, if it ignored its neighbours, would fill most sites but leaves within a second, as the further step that uses that state up takes a second or no time. Where r²SCAN+rVV10 has a by-product leave within that second, its calculated exit is the further step, and gives no range.", "log10_of_the_precursor's_uptake_on_Cu(111)_over_that_on_SiOCH": {"r²SCAN+rVV10": ["7.2 to 10.8", 5.7, 4.8], "rev-vdW-DF2": [3.0, 2.4, 2.0], "optB88-vdW": [-0.2, -0.3, -0.2], "spread": [11.0, 6.0, 5.0]}, "at_250_C": "By r²SCAN+rVV10, on Cu(111) the precursor is taken up by reacting (Ru(dmpd)₂ → C₁₄H₂₁Ru* + H*, by C–H scission), at about 10^0 s⁻¹. On Cu(111) that holds only if the H that it loses doesn't return, which is unlikely unless it reacts further, as the step is uphill in free energy even with that H gone as H₂. On SiOCH the precursor is taken up by reacting (O–H* + Ru(dmpd)₂ → O–Ru(dmpd)* + Hdmpd), at about 10^-5 s⁻¹. On SiOCH that reaction may have an easier way than the one that is given, so the rate may be too low. Its calculated uptake is at least tenfold faster on Cu(111) by r²SCAN+rVV10 and rev-vdW-DF2, but within tenfold on the two by optB88-vdW."}, "run_times": {"about": "Measured hours of all the calculations that this pair draws on, most of which other records share. A card is a GPU.", "programs": ["dft", "dft", "PET-MAD-S 1.6.0", "dft-python", "simple-dftd3 1.7"], "r²SCAN+rVV10": {"core_hours": 2037.8, "card_hours": 0.41}, "rev-vdW-DF2": {"core_hours": 135.08}, "optB88-vdW": {"core_hours": 155.26}, "HSE06-D3(BJ)": {"core_hours": 37.6, "card_hours": 0.01}, "ωB97M-V": {"core_hours": 203.04, "card_hours": 0.01}, "searches, and other runs": {"core_hours": 340.74, "card_hours": 0.12}}}